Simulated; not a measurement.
{"formula": "BiOF", "space_group": "Pnma", "property": "orbital make-up of the electronic states", "method": {"name": "r²SCAN, with Löwdin's projections of the states", "program": "our DFT code", "known_error": "In our tests on 61 crystals, our DFT code and VASP agreed within 0.05 eV on a centre and 1 point on a share nine times in ten, but another choice of orbitals often changes a share by 10 to 60% of itself, and typically moves a centre by 0.1 eV, or by 0.3 for an early metal's d and 0.7 for a metal's p."}, "notes": ["Our DFT code projects the states on free atoms' orbitals, made orthogonal by Löwdin's method, and our own script averages over energy, so counts and shares are approximate.", "A shell's centre is the mean energy of the middle 80% of its filled states, over all its element's atoms, and its marks are the means around their 10% and 90% points. Its count includes its share of the bonds, so a formally empty shell has one too.", "What a shell has below the lowest energy that is counted, as in the 2s bands of N, O and F, is left out, so its count can be short.", "Energies are from the valence-band top, and states are counted down to −12 eV, or −17 for Bi 6s. A shell may have gaps between its marks, so its centre is a mean and needn't be a level. Weight in a distant band can pull a mark far out, and the centre too.", "The shares of the highest filled and the lowest empty state are means over any states that are degenerate with them. Those within 0.3 eV can differ, since a flatter band nearby can outweigh that state.", "The rest of the states lies in shells that aren't named, such as most elements' outer s, or in no orbital, as between the atoms.", "These states are calculated without spin–orbit coupling, which would split Bi 6p.", "The remaining notes are on the crystal's structure and ground state.", "With spin–orbit coupling a gap in r²SCAN is usually too narrow, so it needn't be nearer the real one than the gap without."], "caution": "The crystal's structure or ground state is in some doubt; see the notes after the results.", "values": {"filled_shells": {"Bi 6s": {"electrons_per_atom": 1.8, "centre_eV": -7.79, "lower_mark_eV": -9.6, "upper_mark_eV": -0.7}, "Bi 6p": {"electrons_per_atom": 1.2, "centre_eV": -3.34, "lower_mark_eV": -4.9, "upper_mark_eV": -0.7}, "O 2p": {"electrons_per_atom": 5.0, "centre_eV": -1.93, "lower_mark_eV": -5.4, "upper_mark_eV": -0.5}, "F 2p": {"electrons_per_atom": 5.6, "centre_eV": -3.47, "lower_mark_eV": -4.9, "upper_mark_eV": -1.7}}, "shares_within_0.3_eV_of_the_valence_band_top_percent": {"O 2p": 60, "Bi 6s": 16, "F 2p": 11, "Bi 6p": 10, "the rest": 2}, "shares_within_0.3_eV_of_the_conduction_band_bottom_percent": {"Bi 6p": 71, "O 2p": 7, "F 2p": 5, "Bi 6s": 3, "the rest": 15}, "shares_of_the_highest_filled_state_percent": {"O 2p": 69, "Bi 6s": 14, "F 2p": 9, "Bi 6p": 7, "the rest": 2}, "shares_of_the_lowest_empty_state_percent": {"Bi 6p": 71, "F 2p": 7, "O 2p": 4, "Bi 6s": 2, "the rest": 16}}, "structure": {"cell": {"a": 6.463, "b": 3.607, "c": 7.697}, "sites": [["Bi", "4c", 0.2039, 0.25, 0.0969], ["O", "4c", 0.0042, 0.25, 0.8647], ["F", "4c", 0.1456, 0.25, 0.414]], "relaxed_in": "r²SCAN", "starting_structure": "a calculated one from the Materials Project"}, "ground_state": {"method": "r²SCAN", "program": "our DFT code", "energy_above_hull_meV_per_atom": 38, "magnetic_order": "none"}, "notes_on_the_results": {"notes": ["The remaining notes are on the crystal's structure and ground state.", "The crystal lies 38 meV per atom above another structure of this formula, one built by analogy with a form of ScOF, in space group Pbcm.", "Another structure of this formula, a measured one (COD 1008842) in space group P4/nmm, lies 36 meV per atom below the crystal.", "Without spin–orbit coupling, a wide gap in r²SCAN of an oxide of Bi is typically within about 10% of the measured edge of absorption."]}, "run_times": {"this_property": ["Our DFT code, r²SCAN single point with density of states (12 atoms, 112 k-points, 1,080-point k-mesh for the density of states): 15 s on 16 vCPUs (AMD EPYC)."]}}